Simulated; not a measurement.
{"series": "A free film of a compound in the phase monoclinic (P2₁/c) with (101) faces, 8 layers of cations thick, at its crystal's own lattice, with 2 × (H2O taken up) on each face of the cell", "what_changes": "the compound", "about": "These values are gathered from the members' own records, and the series may have further members that aren't given here. A pair of members is compared in the methods that have both. The methods disagree on it if two put it in opposite orders, each by more than any stated margin, and it's otherwise too close to tell if one is within that margin. Signs are counted likewise. A percentage is null where the mean size is within the margin. Agreement between methods doesn't show that they're right.", "quantities": [{"quantity": "the mean surface energy of its two faces, against free H2O at 0 K, in J/m²", "methods_and_checks": ["Single points, in VASP unless another code is named, on r²SCAN+rVV10 structures that the learned potential PET-MAD searched, at 0 K with static nuclei. One-shot HSE06 is HSE06's energy and levels on r²SCAN+rVV10's orbitals, without self-consistency. r²SCAN+rVV10's adsorption energies of water, with no vibrations, against 10 heats measured on oxides' powders: 39% off on average (our mark is 25%), and 10 are too large in size; the changes between them are 59% off (mark 50%), and 26 of 33 go the right way. This missed our marks. r²SCAN+rVV10's adsorption energies of water and ammonia, with no vibrations, against 6 from thermal desorption off single faces of TiO2 and MgO: 24% off on average (our mark is 25%), and 5 are too large in size; the changes between them are 40% off (mark 50%), and 6 of 6 go the right way. This met our marks. r²SCAN+rVV10's surface energies with water, against 7 measured on powders: 62% off on average (our mark is 25%), and 0 are too large in size; the changes between them are 92% off (mark 50%), and 13 of 17 go the right way. This missed our marks. A search with twice the effort, from another seed, found a lower form, by over 0.02 J/m², in 3 of 34 films with an ending or moved ions that keep their phase. The largest gain was 0.09 J/m², or 8% of their mean surface energy. The records give the forms so found, but a film with no such start may have missed as much."], "members": [{"member": "HfO2", "r²SCAN+rVV10": 0.472, "r²SCAN": 0.332, "PBEsol": 0.303, "LDA": 0.245, "one-shot HSE06": 0.318}, {"member": "ZrO2", "r²SCAN+rVV10": 0.43, "r²SCAN": 0.303, "PBEsol": 0.278, "LDA": 0.225, "one-shot HSE06": 0.297}, {"member": "Hf0.5Zr0.5O2", "note": "The bare film that its change counts from lies on another cut of the crystal, so that change includes rearranging the film from one cut to the other.", "r²SCAN+rVV10": 0.445, "r²SCAN": 0.311, "PBEsol": 0.285, "LDA": 0.23, "one-shot HSE06": 0.302}], "agreement": {"margin": 0.02, "all methods": {"on_each_member's_sign": {"agree": 3, "disagree": 0}, "on_each_pair's_order": {"agree": 0, "disagree": 0, "too_close_to_tell": 3}}, "r²SCAN against r²SCAN+rVV10": {"on_each_member's_sign": {"agree": 3, "disagree": 0}, "on_each_pair's_order": {"agree": 2, "disagree": 0, "too_close_to_tell": 1}, "mean_difference": -0.134, "mean_absolute_difference_as_percent_of_the_mean_size": 29.8, "mean_absolute_difference_in_changes_between_members_as_percent_of_their_mean_size": 31.0}, "PBEsol against r²SCAN+rVV10": {"on_each_member's_sign": {"agree": 3, "disagree": 0}, "on_each_pair's_order": {"agree": 1, "disagree": 0, "too_close_to_tell": 2}, "mean_difference": -0.16, "mean_absolute_difference_as_percent_of_the_mean_size": 35.7, "mean_absolute_difference_in_changes_between_members_as_percent_of_their_mean_size": 40.5}, "LDA against r²SCAN+rVV10": {"on_each_member's_sign": {"agree": 3, "disagree": 0}, "on_each_pair's_order": {"agree": 0, "disagree": 0, "too_close_to_tell": 3}, "mean_difference": -0.216, "mean_absolute_difference_as_percent_of_the_mean_size": 48.0, "mean_absolute_difference_in_changes_between_members_as_percent_of_their_mean_size": 52.4}, "one-shot HSE06 against r²SCAN+rVV10": {"on_each_member's_sign": {"agree": 3, "disagree": 0}, "on_each_pair's_order": {"agree": 1, "disagree": 0, "too_close_to_tell": 2}, "mean_difference": -0.143, "mean_absolute_difference_as_percent_of_the_mean_size": 31.9, "mean_absolute_difference_in_changes_between_members_as_percent_of_their_mean_size": 50.0}}}, {"quantity": "the film's energy over the compound's usual crystal, against free H2O at 0 K, in meV per cation", "methods_and_checks": ["Single points, in VASP unless another code is named, on r²SCAN+rVV10 structures that the learned potential PET-MAD searched, at 0 K with static nuclei. One-shot HSE06 is HSE06's energy and levels on r²SCAN+rVV10's orbitals, without self-consistency. r²SCAN+rVV10's adsorption energies of water, with no vibrations, against 10 heats measured on oxides' powders: 39% off on average (our mark is 25%), and 10 are too large in size; the changes between them are 59% off (mark 50%), and 26 of 33 go the right way. This missed our marks. r²SCAN+rVV10's adsorption energies of water and ammonia, with no vibrations, against 6 from thermal desorption off single faces of TiO2 and MgO: 24% off on average (our mark is 25%), and 5 are too large in size; the changes between them are 40% off (mark 50%), and 6 of 6 go the right way. This met our marks. r²SCAN+rVV10's surface energies with water, against 7 measured on powders: 62% off on average (our mark is 25%), and 0 are too large in size; the changes between them are 92% off (mark 50%), and 13 of 17 go the right way. This missed our marks. A search with twice the effort, from another seed, found a lower form, by over 0.02 J/m², in 3 of 34 films with an ending or moved ions that keep their phase. The largest gain was 0.09 J/m², or 8% of their mean surface energy. The records give the forms so found, but a film with no such start may have missed as much."], "members": [{"member": "HfO2", "r²SCAN+rVV10": 150.4, "r²SCAN": 105.9, "PBEsol": 96.6, "LDA": 78.0, "one-shot HSE06": 101.3}, {"member": "ZrO2", "r²SCAN+rVV10": 139.2, "r²SCAN": 98.1, "PBEsol": 90.1, "LDA": 72.8, "one-shot HSE06": 96.1}, {"member": "Hf0.5Zr0.5O2", "note": "The bare film that its change counts from lies on another cut of the crystal, so that change includes rearranging the film from one cut to the other.", "r²SCAN+rVV10": 142.9, "r²SCAN": 100.0, "PBEsol": 91.5, "LDA": 73.8, "one-shot HSE06": 96.9}], "agreement": {"margin": 3.0, "all methods": {"on_each_member's_sign": {"agree": 3, "disagree": 0}, "on_each_pair's_order": {"agree": 2, "disagree": 0, "too_close_to_tell": 1}}, "r²SCAN against r²SCAN+rVV10": {"on_each_member's_sign": {"agree": 3, "disagree": 0}, "on_each_pair's_order": {"agree": 2, "disagree": 0, "too_close_to_tell": 1}, "mean_difference": -42.8, "mean_absolute_difference_as_percent_of_the_mean_size": 29.7, "mean_absolute_difference_in_changes_between_members_as_percent_of_their_mean_size": 30.4}, "PBEsol against r²SCAN+rVV10": {"on_each_member's_sign": {"agree": 3, "disagree": 0}, "on_each_pair's_order": {"agree": 2, "disagree": 0, "too_close_to_tell": 1}, "mean_difference": -51.4, "mean_absolute_difference_as_percent_of_the_mean_size": 35.7, "mean_absolute_difference_in_changes_between_members_as_percent_of_their_mean_size": 42.0}, "LDA against r²SCAN+rVV10": {"on_each_member's_sign": {"agree": 3, "disagree": 0}, "on_each_pair's_order": {"agree": 2, "disagree": 0, "too_close_to_tell": 1}, "mean_difference": -69.3, "mean_absolute_difference_as_percent_of_the_mean_size": 48.1, "mean_absolute_difference_in_changes_between_members_as_percent_of_their_mean_size": 53.6}, "one-shot HSE06 against r²SCAN+rVV10": {"on_each_member's_sign": {"agree": 3, "disagree": 0}, "on_each_pair's_order": {"agree": 2, "disagree": 0, "too_close_to_tell": 1}, "mean_difference": -46.1, "mean_absolute_difference_as_percent_of_the_mean_size": 32.0, "mean_absolute_difference_in_changes_between_members_as_percent_of_their_mean_size": 53.6}}}, {"quantity": "the film's gap, in eV", "methods_and_checks": ["Single points, in VASP unless another code is named, on r²SCAN+rVV10 structures that the learned potential PET-MAD searched, at 0 K with static nuclei. One-shot HSE06 is HSE06's energy and levels on r²SCAN+rVV10's orbitals, without self-consistency. The crystals' ionisation energies in HSE06, one-shot or self-consistent, against 9 from photoemission on oxides and GaN: 7% off on average (our mark is 10%), and 3 are too large in size; the changes between them are 71% off (mark 50%), and 24 of 27 go the right way. This missed our marks. A search with twice the effort, from another seed, found a lower form, by over 0.02 J/m², in 3 of 34 films with an ending or moved ions that keep their phase. The largest gain was 0.09 J/m², or 8% of their mean surface energy. The records give the forms so found, but a film with no such start may have missed as much. With hydrogen on the faces, the levels depend on which of several nearly tied arrangements is lowest. In 33 of our first 94 watered films with several forms, those within 0.1 eV of each other differed by over 0.5 eV in the vacuum's step, and by up to 1.9 eV, or 30% of an ionisation energy. One-shot gaps are wider than self-consistent ones by 10% in TiO2, 32% in CeO2, and within 5% of them in our other compounds that had both."], "members": [{"member": "HfO2", "r²SCAN+rVV10": 4.86, "one-shot HSE06": 6.11}, {"member": "ZrO2", "r²SCAN+rVV10": 4.52, "one-shot HSE06": 5.75}, {"member": "Hf0.5Zr0.5O2", "note": "The bare film that its change counts from lies on another cut of the crystal, so that change includes rearranging the film from one cut to the other.", "r²SCAN+rVV10": 4.56, "one-shot HSE06": 5.78}], "agreement": {"margin": 0.05, "one-shot HSE06 against r²SCAN+rVV10": {"on_each_member's_sign": {"agree": 3, "disagree": 0}, "on_each_pair's_order": {"agree": 2, "disagree": 0, "too_close_to_tell": 1}, "mean_difference": 1.23, "mean_absolute_difference_as_percent_of_the_mean_size": 26.5, "mean_absolute_difference_in_changes_between_members_as_percent_of_their_mean_size": 8.8}}}, {"quantity": "the crystal's ionisation energy through the film's faces, as their mean, in eV", "methods_and_checks": ["Single points, in VASP unless another code is named, on r²SCAN+rVV10 structures that the learned potential PET-MAD searched, at 0 K with static nuclei. One-shot HSE06 is HSE06's energy and levels on r²SCAN+rVV10's orbitals, without self-consistency. The crystals' ionisation energies in HSE06, one-shot or self-consistent, against 9 from photoemission on oxides and GaN: 7% off on average (our mark is 10%), and 3 are too large in size; the changes between them are 71% off (mark 50%), and 24 of 27 go the right way. This missed our marks. A search with twice the effort, from another seed, found a lower form, by over 0.02 J/m², in 3 of 34 films with an ending or moved ions that keep their phase. The largest gain was 0.09 J/m², or 8% of their mean surface energy. The records give the forms so found, but a film with no such start may have missed as much. With hydrogen on the faces, the levels depend on which of several nearly tied arrangements is lowest. In 33 of our first 94 watered films with several forms, those within 0.1 eV of each other differed by over 0.5 eV in the vacuum's step, and by up to 1.9 eV, or 30% of an ionisation energy. One-shot gaps are wider than self-consistent ones by 10% in TiO2, 32% in CeO2, and within 5% of them in our other compounds that had both."], "members": [{"member": "HfO2", "r²SCAN+rVV10": 7.1, "one-shot HSE06": 7.84}, {"member": "ZrO2", "r²SCAN+rVV10": 7.12, "one-shot HSE06": 7.86}, {"member": "Hf0.5Zr0.5O2", "note": "The bare film that its change counts from lies on another cut of the crystal, so that change includes rearranging the film from one cut to the other.", "r²SCAN+rVV10": 7.09, "one-shot HSE06": 7.83}], "agreement": {"margin": 0.05, "one-shot HSE06 against r²SCAN+rVV10": {"on_each_member's_sign": {"agree": 3, "disagree": 0}, "on_each_pair's_order": {"agree": 0, "disagree": 0, "too_close_to_tell": 3}, "mean_difference": 0.74, "mean_absolute_difference_as_percent_of_the_mean_size": 10.4, "mean_absolute_difference_in_changes_between_members_as_percent_of_their_mean_size": null}}}, {"quantity": "the energy of the change from the bare film, against free H2O at 0 K, in eV for each (H2O taken up)", "methods_and_checks": ["Single points, in VASP unless another code is named, on r²SCAN+rVV10 structures that the learned potential PET-MAD searched, at 0 K with static nuclei. One-shot HSE06 is HSE06's energy and levels on r²SCAN+rVV10's orbitals, without self-consistency. r²SCAN+rVV10's adsorption energies of water, with no vibrations, against 10 heats measured on oxides' powders: 39% off on average (our mark is 25%), and 10 are too large in size; the changes between them are 59% off (mark 50%), and 26 of 33 go the right way. This missed our marks. r²SCAN+rVV10's adsorption energies of water and ammonia, with no vibrations, against 6 from thermal desorption off single faces of TiO2 and MgO: 24% off on average (our mark is 25%), and 5 are too large in size; the changes between them are 40% off (mark 50%), and 6 of 6 go the right way. This met our marks. r²SCAN+rVV10's surface energies with water, against 7 measured on powders: 62% off on average (our mark is 25%), and 0 are too large in size; the changes between them are 92% off (mark 50%), and 13 of 17 go the right way. This missed our marks. A search with twice the effort, from another seed, found a lower form, by over 0.02 J/m², in 3 of 34 films with an ending or moved ions that keep their phase. The largest gain was 0.09 J/m², or 8% of their mean surface energy. The records give the forms so found, but a film with no such start may have missed as much."], "members": [{"member": "HfO2", "r²SCAN+rVV10": -2.104, "r²SCAN": -1.958, "PBEsol": -1.859, "LDA": -2.25, "one-shot HSE06": -1.77}, {"member": "ZrO2", "r²SCAN+rVV10": -1.943, "r²SCAN": -1.805, "PBEsol": -1.725, "LDA": -2.116, "one-shot HSE06": -1.655}, {"member": "Hf0.5Zr0.5O2", "note": "The bare film that its change counts from lies on another cut of the crystal, so that change includes rearranging the film from one cut to the other.", "r²SCAN+rVV10": -2.008, "r²SCAN": -1.869, "PBEsol": -1.785, "LDA": -2.168, "one-shot HSE06": -1.706}], "agreement": {"margin": 0.03, "all methods": {"on_each_member's_sign": {"agree": 3, "disagree": 0}, "on_each_pair's_order": {"agree": 3, "disagree": 0}}, "r²SCAN against r²SCAN+rVV10": {"on_each_member's_sign": {"agree": 3, "disagree": 0}, "on_each_pair's_order": {"agree": 3, "disagree": 0}, "mean_difference": 0.141, "mean_absolute_difference_as_percent_of_the_mean_size": 7.0, "mean_absolute_difference_in_changes_between_members_as_percent_of_their_mean_size": 5.0}, "PBEsol against r²SCAN+rVV10": {"on_each_member's_sign": {"agree": 3, "disagree": 0}, "on_each_pair's_order": {"agree": 3, "disagree": 0}, "mean_difference": 0.229, "mean_absolute_difference_as_percent_of_the_mean_size": 11.3, "mean_absolute_difference_in_changes_between_members_as_percent_of_their_mean_size": 16.8}, "LDA against r²SCAN+rVV10": {"on_each_member's_sign": {"agree": 3, "disagree": 0}, "on_each_pair's_order": {"agree": 3, "disagree": 0}, "mean_difference": -0.16, "mean_absolute_difference_as_percent_of_the_mean_size": 7.9, "mean_absolute_difference_in_changes_between_members_as_percent_of_their_mean_size": 16.8}, "one-shot HSE06 against r²SCAN+rVV10": {"on_each_member's_sign": {"agree": 3, "disagree": 0}, "on_each_pair's_order": {"agree": 3, "disagree": 0}, "mean_difference": 0.308, "mean_absolute_difference_as_percent_of_the_mean_size": 15.3, "mean_absolute_difference_in_changes_between_members_as_percent_of_their_mean_size": 28.6}}}, {"quantity": "the mean surface stress, in N/m", "methods_and_checks": ["Single points, in VASP unless another code is named, on r²SCAN+rVV10 structures that the learned potential PET-MAD searched, at 0 K with static nuclei. One-shot HSE06 is HSE06's energy and levels on r²SCAN+rVV10's orbitals, without self-consistency. It hasn't been checked against measurements. A search with twice the effort, from another seed, found a lower form, by over 0.02 J/m², in 3 of 34 films with an ending or moved ions that keep their phase. The largest gain was 0.09 J/m², or 8% of their mean surface energy. The records give the forms so found, but a film with no such start may have missed as much."], "members": [{"member": "HfO2", "r²SCAN+rVV10": 0.03}, {"member": "ZrO2", "r²SCAN+rVV10": 0.24}, {"member": "Hf0.5Zr0.5O2", "note": "The bare film that its change counts from lies on another cut of the crystal, so that change includes rearranging the film from one cut to the other.", "r²SCAN+rVV10": 0.08}]}]}